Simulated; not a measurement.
{"material": "amorphous Al₃₁Si₁₆Te₅₃ oxide", "family": "optical oxide films and glasses", "design": {"base": "Te", "second": "Al", "second_percent": 31, "third": "Si", "third_percent": 16, "fourth": null, "fourth_percent": 0}, "nominal_atomic_percent": {"Al": 10.9, "O": 64.85, "Si": 5.62, "Te": 18.63}, "method": "One cell of this glass, which learned potentials quenched from the melt and DFT then relaxed. One cell's values scatter about the glass's. Springs kept the hot anions from pairing. So fast a quench leaves more disorder than a real glass has, and the composition may really crystallise or unmix. VASP then calculated the cells in r²SCAN+rVV10 at one k-point, without spin. A cell counts as relaxed if no force is over 0.15 eV/Å. A learned potential proposes how the ions follow a strain or a field, and directions in which it slides are pinned. That can leave one cell's modulus a fifth too high. The moduli are Voigt's averages, an upper bound. Neighbours are counted within 1.32 times the cation's usual distance to its three nearest anions, and their means are over the cations. The mean bond length averages each kind of bond's median. The formation energy is from the elements' crystals and molecules, whose runs had their own cutoff and k-meshes, with no correction. The electrons' responses are plain r²SCAN's. The spectrum is of independent electrons on a finer mesh, with the empty bands raised by HSE06's shift. Tauc's line is fitted where α is 30,000 to 200,000 per cm, and no gap is given where it ends well below the cells' lowest transitions. The index is at 633 nm, from ε∞ in a finite field, with that spectrum's dispersion.", "check_against_measurements": {"summary": "Against measurements on dense films and bulk glasses of oxides and oxynitrides, this method's mean error, and its root-mean-square error in a change, were: density 1% low and 5% (45 cases); Young's modulus 18% low and 21% (29 cases); index 1% high and 3% (34 cases); dielectric constant κ 3% low and 37% (76 cases); Tauc gap 13% low and 23% (31 cases, and 1 with no value). Over amorphous materials of all sorts, they were 1% high and 2% for 50 bond lengths, and 1% high and 13% for 53 coordination numbers. No formation energy or thermal conductivity was compared.", "properties": {"density": {"bar": "met", "least_change_taken_as_resolved": "12%"}, "Young's modulus": {"bar": "missed, with an error in a change of 21% (23% among films), against a bar of 11% and 64% for predicting no change", "least_change_taken_as_resolved": "26%"}, "refractive index": {"bar": "missed, with an error in a change of 4.1% among films, against a bar of 3.5% and 19% for predicting no change", "least_change_taken_as_resolved": "7%"}, "dielectric constant κ": {"bar": "missed, with an error in a change of 37% (45% among films), against a bar of 15% and 90% for predicting no change", "least_change_taken_as_resolved": "57%"}, "Tauc gap": {"bar": "missed, with an error in a change of 23%, against a bar of 9% and 39% for predicting no change", "least_change_taken_as_resolved": "26%"}, "mean bond length": {"bar": "missed, with an error in a change of 2.7% among films, against a bar of 2% and 22% for predicting no change", "least_change_taken_as_resolved": "4%"}, "mean coordination number": {"bar": "missed, with an error in a change of 13% (15% among films), against a bar of 10% and 69% for predicting no change", "least_change_taken_as_resolved": "17%"}}}, "atoms_in_the_cell": {"Al": 10, "O": 63, "Si": 6, "Te": 18}, "density_g_per_cm3": 4.325, "youngs_modulus_gpa": 59.876, "mean_coordination": 4.0, "mean_bond_length_angstrom": 1.835, "formation_energy_ev_per_atom": -1.969, "static_dielectric_constant": 11.915, "refractive_index": 1.88, "tauc_gap_ev": 3.942, "bulk_modulus_gpa": 33.993, "shear_modulus_gpa": 24.815, "electronic_dielectric_constant": 3.393, "hse06_gap_between_levels_at_gamma_ev": 4.157, "failures": [], "structure_from_the_learned_potential": {"cubic_cell_side_angstrom": 11.18, "positions_angstrom": {"Al": [[2.899, 11.051, 9.683], [7.743, 5.57, 5.828], [2.827, 7.436, 3.694], [6.479, 4.728, 10.023], [9.62, 2.382, 1.934], [0.903, 1.139, 4.043], [5.03, 6.767, 6.604], [1.131, 3.503, 1.898], [8.097, 3.09, 7.655], [6.075, 0.587, 7.043]], "O": [[0.0, 10.868, 4.806], [1.015, 4.652, 0.559], [2.324, 9.364, 9.591], [2.006, 0.488, 2.838], [7.489, 3.408, 9.345], [3.499, 5.754, 3.512], [6.462, 2.354, 0.531], [6.645, 10.613, 2.893], [6.112, 6.514, 3.125], [9.06, 10.515, 9.198], [0.256, 2.096, 1.211], [6.339, 0.393, 8.752], [6.494, 10.182, 6.307], [8.608, 8.874, 4.983], [1.573, 8.237, 4.796], [5.473, 3.911, 2.472], [4.66, 7.704, 8.036], [6.763, 10.786, 0.096], [0.563, 9.127, 0.777], [10.353, 1.453, 3.344], [6.55, 6.322, 9.343], [1.572, 7.376, 2.442], [2.2, 0.571, 11.157], [10.672, 6.802, 0.602], [2.578, 0.776, 8.281], [2.83, 2.976, 1.616], [0.496, 5.852, 4.419], [9.03, 10.781, 6.7], [4.176, 8.434, 2.86], [8.602, 0.826, 1.342], [6.704, 6.97, 6.148], [4.547, 5.141, 7.065], [7.962, 3.171, 2.603], [9.289, 1.872, 8.13], [0.64, 4.913, 9.095], [2.025, 7.137, 11.083], [3.78, 7.567, 5.56], [6.711, 4.414, 4.977], [1.726, 6.689, 7.35], [4.515, 0.885, 6.326], [9.134, 6.023, 4.783], [4.264, 1.726, 3.776], [1.208, 3.102, 3.733], [1.943, 1.394, 5.551], [6.494, 8.981, 9.375], [8.924, 2.687, 5.167], [6.91, 4.899, 0.558], [10.739, 0.15, 10.927], [8.468, 4.704, 7.151], [6.889, 2.14, 6.695], [7.052, 8.43, 1.743], [0.731, 2.264, 9.828], [9.446, 9.932, 2.737], [0.091, 0.185, 8.03], [4.839, 4.122, 9.743], [2.819, 3.267, 7.862], [4.627, 7.572, 10.646], [9.166, 3.011, 0.28], [10.218, 6.893, 9.003], [10.451, 4.05, 2.541], [10.631, 7.76, 6.418], [4.48, 10.566, 10.219], [8.981, 9.165, 0.276]], "Si": [[0.869, 7.547, 1.045], [6.806, 3.616, 1.53], [9.648, 0.297, 8.042], [0.727, 1.248, 11.109], [5.623, 7.608, 9.331], [6.046, 10.462, 9.861]], "Te": [[10.988, 5.977, 7.595], [7.926, 10.198, 1.529], [1.122, 1.911, 7.976], [3.618, 2.302, 5.515], [7.153, 2.638, 4.624], [10.498, 9.529, 10.363], [3.159, 8.686, 11.177], [10.782, 4.131, 4.434], [10.427, 7.465, 4.534], [7.962, 9.079, 6.757], [4.745, 5.66, 2.108], [3.505, 1.28, 2.042], [6.034, 8.521, 3.409], [3.498, 4.853, 8.64], [10.693, 5.166, 10.706], [7.977, 1.82, 10.605], [2.274, 8.34, 6.554], [9.399, 11.14, 4.285]]}}, "structure_relaxed_by_dft": {"cubic_cell_side_angstrom": 11.285, "positions_angstrom": {"Al": [[2.923, 11.066, 9.633], [8.082, 5.669, 6.117], [2.714, 7.85, 4.022], [6.42, 4.646, 10.041], [9.582, 2.788, 2.194], [0.847, 1.11, 3.906], [5.399, 6.242, 5.669], [1.707, 3.231, 1.967], [8.246, 3.129, 7.943], [6.205, 0.723, 6.925]], "O": [[11.112, 11.065, 4.712], [1.621, 4.836, 1.237], [2.565, 9.293, 9.796], [1.846, 0.318, 2.661], [7.528, 3.366, 9.544], [3.166, 6.279, 3.294], [6.405, 2.199, 0.692], [6.162, 10.558, 2.626], [5.678, 6.399, 3.911], [9.239, 10.532, 9.152], [0.559, 2.44, 0.88], [6.569, 0.313, 8.564], [6.421, 10.408, 6.101], [8.646, 9.208, 4.891], [1.603, 8.323, 5.421], [5.411, 3.975, 2.703], [4.406, 7.328, 8.085], [6.908, 10.558, 11.0], [0.638, 9.412, 0.69], [10.392, 1.442, 3.042], [6.486, 6.268, 9.372], [1.243, 8.139, 2.99], [2.176, 0.562, 11.003], [11.127, 6.894, 1.064], [2.502, 0.507, 8.141], [3.271, 2.524, 1.587], [0.614, 6.007, 4.655], [8.858, 11.108, 6.675], [3.729, 9.282, 3.609], [8.39, 0.47, 1.31], [6.911, 6.982, 6.284], [4.664, 4.929, 6.631], [7.848, 3.251, 2.629], [9.43, 1.881, 8.252], [0.969, 5.593, 9.928], [2.402, 7.495, 0.711], [3.875, 7.415, 5.625], [6.888, 4.619, 5.273], [1.811, 6.991, 7.825], [4.651, 1.2, 6.335], [9.386, 5.839, 4.899], [4.269, 1.128, 3.768], [1.341, 2.858, 3.638], [1.987, 1.138, 5.461], [6.239, 8.979, 8.977], [9.069, 2.941, 4.951], [6.642, 4.759, 0.509], [10.803, 0.362, 10.92], [8.74, 4.692, 7.38], [7.158, 2.257, 6.719], [5.334, 8.005, 1.941], [0.843, 2.274, 9.553], [9.617, 9.949, 2.593], [11.279, 0.097, 7.835], [4.897, 3.99, 9.34], [2.894, 3.069, 7.413], [4.692, 7.627, 10.659], [9.198, 2.83, 0.471], [10.41, 7.507, 9.377], [10.391, 4.278, 2.796], [10.581, 7.652, 6.719], [4.582, 10.81, 10.02], [9.353, 9.172, 0.033]], "Si": [[0.97, 8.023, 1.41], [6.552, 3.579, 1.611], [9.662, 0.312, 8.013], [0.777, 1.403, 10.961], [5.543, 7.534, 9.247], [6.107, 10.489, 9.619]], "Te": [[11.222, 6.378, 8.22], [8.024, 9.873, 1.252], [1.122, 1.69, 7.717], [3.543, 2.209, 5.233], [7.21, 2.874, 4.745], [10.795, 9.793, 10.284], [3.528, 8.895, 0.124], [10.679, 4.419, 4.659], [11.077, 7.75, 4.869], [7.934, 9.361, 6.602], [4.745, 5.992, 2.33], [3.55, 0.732, 2.036], [5.609, 9.046, 3.554], [3.609, 4.657, 8.166], [0.076, 5.187, 0.252], [7.978, 1.644, 10.971], [2.981, 8.283, 7.095], [9.401, 11.213, 3.966]]}}, "run_times": ["melt and quench on the learned potential PET-MAD-S 1.6 (with VASP's single points, to correct its pressure), 6 runs (97 to 102 atoms): 10,353 to 11,316 s each on 4 vCPUs (AMD EPYC).", "r²SCAN+rVV10 relaxation in VASP, 6 runs (97 to 102 atoms): 433 to 1,864 s each on 16 vCPUs (AMD EPYC, Intel Xeon).", "r²SCAN response to a field in VASP, 4 runs (97 to 102 atoms): 1,085 to 2,059 s each on 16 vCPUs (AMD EPYC).", "r²SCAN+rVV10 force constants in VASP, 4 runs (97 to 102 atoms): 503 to 1,031 s each on 16 vCPUs (AMD EPYC).", "r²SCAN+rVV10 elastic constants in VASP, 6 runs (97 to 102 atoms): 626 to 1,027 s each on 16 vCPUs (AMD EPYC, Intel Xeon).", "HSE06 levels in VASP, 4 runs (97 to 102 atoms): 145 to 281 s each on 16 vCPUs (AMD EPYC).", "r²SCAN optical spectrum in VASP, 4 runs (97 to 102 atoms): 480 to 773 s each on 16 vCPUs (AMD EPYC)."]}